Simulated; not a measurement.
{"formula": "Ra3CaTa2O9", "space_group": "P-3m1", "property": "relaxed structure and formation energy", "method": {"name": "r²SCAN", "program": "dft", "known_error": "On oxides and halides in our tests, it missed measured formation enthalpies by 0.07 eV per atom and volumes by 1% on average."}, "notes": ["A learned potential took the relaxation's first steps, and DFT finished it. No distortion of lower symmetry was looked for, except any that an order of spins or orbitals brings, so the crystal may be unstable against one.", "The values with spin–orbit coupling rest on a further run, with no atom moved. All the others leave it out.", "The hull is built from a list of measured and predicted phases of these elements, in the same method. Most of those were relaxed by a learned potential and then loosely by DFT, which in a few left the potential's cell as it was.", "In our tests the cohesive energies of 22 transition metals missed by 0.4 eV per atom on average, and a compound carries its elements' errors in proportion.", "A label such as Ra1 counts that element's sites, in the structure's order.", "The formation energy is relative to bcc Ra, fcc Ca, bcc Ta and O₂ molecules.", "Our list of phases has no other structure of this formula, so none was compared.", "Nearly all the compounds of Ra from which the hull is built are copies of like elements' compounds, so a missing competing phase is likelier than usual.", "Radium has no stable isotope, so this crystal is radioactive.", "In a wide-gap oxide of Ti, V, Nb, Ta, Mo or W, the gap in r²SCAN is typically 0 to 15% below the measured edge of absorption, by our tests."], "structure": {"cell": {"a": 5.977, "c": 7.372}, "sites": [["Ra", "1a", 0, 0, 0], ["Ra", "2d", "1/3", "2/3", 0.3331], ["Ca", "1b", 0, 0, 0.5], ["Ta", "2d", "1/3", "2/3", 0.832], ["O", "3e", 0.5, 0, 0], ["O", "6i", 0.1787, 0.8213, 0.6879]], "relaxed_in": "r²SCAN", "before_relaxation": {"source": "a guess, made by putting other elements into another crystal's structure, with its cell estimated from like compounds, by learned potentials and a fit to DFT's volumes", "space_group": "P-3m1", "cell": {"a": 6.007, "c": 7.406}, "sites": [["Ra", "1a", 0, 0, 0], ["Ra", "2d", "1/3", "2/3", 0.3301], ["Ca", "1b", 0, 0, 0.5], ["Ta", "2d", "1/3", "2/3", 0.8318], ["O", "3e", 0.5, 0, 0], ["O", "6i", 0.1787, 0.8213, 0.6903]]}}, "values": {"formation_energy_eV_per_atom": -3.276, "energy_above_hull_meV_per_atom": 0, "cohesive_energy_eV_per_atom": 6.47, "band_gap_eV": 3.91, "gap_is_direct": false, "least_direct_gap_eV": 4.01, "density_g_per_cm3": 8.91, "volume_Å3_per_atom": 15.21, "magnetic_order": "none", "formation_energy_with_spin_orbit_eV_per_atom": -3.272, "band_gap_with_spin_orbit_eV": 3.84, "least_direct_gap_with_spin_orbit_eV": 3.86, "dimensions_of_bonding": 3, "is_polar": false, "nearest_neighbours_Å": {"Ta–O": 1.92, "Ca–O": 2.31, "Ra–O": 2.95}, "neighbours": {"Ra1": "12 O (6 at 2.95 and 6 at 2.99 Å) [RaO₁₂ cuboctahedron]", "Ra2": "12 O (9 at 3.00 and 3 at 3.07 Å) [RaO₁₂ cuboctahedron]", "Ca": "6 O at 2.31 Å [CaO₆ octahedron]", "Ta": "6 O (3 at 1.92 and 3 at 2.12 Å) [TaO₆ octahedron, uneven bonds]", "O1": "2 Ta at 2.12 Å (180° apart) and 4 Ra (2 at 2.99 and 2 at 3.00 Å)", "O2": "1 Ta at 1.92 Å, 1 Ca at 2.31 Å and 4 Ra (1 at 2.95, 2 at 3.00 and 1 at 3.07 Å)"}, "shortest_distances_of_other_pairs_Å": {"Ra–Ta": 3.66, "Ra–Ca": 3.66}, "lowest_mixture_of_other_formulas": [{"formula": "Ra5Ta4O15", "space_group": "P-3m1", "share_of_atoms": 0.533, "formation_energy_eV_per_atom": -3.222, "structure_is_by_analogy": true}, {"formula": "Ra4Ta2O9", "space_group": "P6_3/m", "share_of_atoms": 0.333, "formation_energy_eV_per_atom": -3.137, "structure_is_by_analogy": true}, {"formula": "CaO", "space_group": "Fm-3m", "share_of_atoms": 0.133, "formation_energy_eV_per_atom": -3.219, "structure_is_from": "the Materials Project"}], "energy_above_that_mixture_meV_per_atom": -82}, "notes_on_the_results": {"notes": ["Through its 12 O, Ra1 shares faces with 6 Ra, 2 Ca and 6 Ta, and corners with 12 Ra. Through its 12 O, Ra2 shares faces with 6 Ra, 3 Ca and 5 Ta, and corners with 12 Ra. Through its 6 O, Ca shares faces with 8 Ra, and corners with 6 Ta. Through its 6 O, Ta shares faces with 8 Ra, and corners with 3 Ca and 3 Ta (Ta–O–Ta 180°).", "The relaxed crystal is itself among the listed phases, one built by analogy with a form of Ba₃CaTa₂O₉.", "No moments survive from a start with parallel spins.", "The band gap is indirect, from A to Γ. The least direct gap lies at Γ."]}, "run_times": {"relaxation_and_ground_state": ["The learned potential PET-MAD, first guess at the structure, which DFT may not use (15 atoms): 16 s on 4 vCPUs (Intel Xeon).", "r²SCAN single point, 3 runs (15 atoms): from 13 s (36 k-points) to 32 s (36 k-points, spin-polarised) on 4 vCPUs, summing to 61 s.", "r²SCAN relaxation (15 atoms, 36 k-points, 8 steps): 91 s on 4 vCPUs (Intel Xeon).", "r²SCAN single point with band energies, 2 runs (15 atoms, 48 k-points): 13 s (bands at 7 k-points) and 33 s (bands at 39 k-points) on 4 vCPUs (Intel Xeon).", "r²SCAN+SOC single point with band energies (15 atoms, 36 k-points, bands at 8 k-points): 14 s on 16 vCPUs (AMD EPYC).", "Together these used 18 vCPU-minutes."]}}